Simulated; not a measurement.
{"formula": "Ag2BeSiS4", "space_group": "I-4", "property": "electronic permittivity and Born charges", "method": {"name": "HSE06 perturbation theory, with the ions held, on the structure from r²SCAN", "program": "dft", "known_error": "In our tests of HSE06 on 19 crystals without moments, the electronic permittivity was typically 2% from the measured one, and at worst 35% too low."}, "notes": ["The indices and the reflectance, at normal incidence, hold well below the gap and above the vibrations, and the polarisability is by Clausius and Mossotti's relation. A single permittivity is a mean over directions, and the single index and the reflectance follow from the mean electronic permittivity. The principal indices are listed lowest first, and the birefringence is their spread.", "Tensors have x along a and y in the plane of a and b, and a Born tensor is that of the atom at its site's listed position, with a row for each direction of the field. An element's sites are numbered in the structure's order.", "The structure's stability wasn't tested in HSE06.", "The remaining notes are on the crystal's structure and ground state.", "r²SCAN puts Cu's and Ag's filled d levels too high, so such a compound's gap is typically 0.6 to 1.1 eV too narrow, and can close."], "structure": {"cell": {"a": 5.63, "c": 9.645}, "sites": [["Ag", "2a", 0, 0, 0], ["Ag", "2c", 0, 0.5, 0.25], ["Be", "2b", 0, 0, 0.5], ["Si", "2d", 0, 0.5, 0.75], ["S", "8g", 0.1858, 0.25, 0.6232]], "relaxed_in": "r²SCAN", "starting_structure": "a calculated one from the Alexandria database"}, "values": {"electronic_permittivity": 5.53, "refractive_index": 2.35, "principal_refractive_indices": [2.292, 2.382, 2.382], "birefringence": 0.09, "reflectance_below_the_gap": 0.163, "electronic_polarisability_Å3_per_formula_unit": 22.0, "electronic_permittivity_tensor": [[5.68, 0, 0], [0, 5.68, 0], [0, 0, 5.25]], "born_charges_e": [{"site": "Ag1", "mean": 1.04, "tensor": [[1.1, -0.02, 0], [0.02, 1.1, 0], [0, 0, 0.92]]}, {"site": "Ag2", "mean": 1.1, "tensor": [[1.25, 0.07, 0], [-0.07, 1.25, 0], [0, 0, 0.81]]}, {"site": "Be", "mean": 1.93, "tensor": [[1.92, -0.25, 0], [0.25, 1.92, 0], [0, 0, 1.97]]}, {"site": "Si", "mean": 3.0, "tensor": [[3.01, -0.13, 0], [0.13, 3.01, 0], [0, 0, 2.99]]}, {"site": "S", "mean": -1.77, "tensor": [[-1.61, 0.24, 0.14], [0.07, -2.03, -0.7], [0.07, -0.62, -1.67]]}]}, "ground_state": {"method": "r²SCAN", "program": "dft", "energy_above_hull_meV_per_atom": 0, "magnetic_order": "none"}, "run_times": {"this_property": ["HSE06 single point (8 atoms, 32 k-points): 12 s on 16 vCPUs (Intel Xeon).", "HSE06 DFPT permittivity and Born charges with their ground state (8 atoms, 32 k-points): 3.9 min on 16 vCPUs (AMD EPYC).", "HSE06 DFPT permittivity and Born charges with their ground state (8 atoms, 5×5×5 k-mesh, 6×6×6 k-mesh for the field's response in a reduced basis, 3×3×3 k-mesh for the exact exchange in that response): 5.3 min on 32 vCPUs (AMD EPYC).", "Together these used 3.9 vCPU-hours."]}}